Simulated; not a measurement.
{"formula": "WO3", "space_group": "P2_1/c", "property": "a dopant's or impurity's charge states, levels and formation energy", "of": {"defect": "H on O's site", "site": ["O", "4e", 0.0393, 0.5369, 0.2825]}, "series": ["Guests on O's site in WO3 (P2_1/c)", "H on O's site in different crystals"], "results": {"r²SCAN": {"method": {"name": "r²SCAN supercell at one k-point, searched from several starting structures in PBEsol, corrected for its size, and set against HSE06's band edges, with the energies of the states that are stable or nearly so from a larger supercell of 160 atoms", "program": "VASP 6.6.1 for the supercells and the alignment of the band edges, and our DFT code for the host's permittivities, gap in HSE06 and competing phases, with our own scripts for the search, the relaxations and the size correction", "known_error": "As it's run here, 16 levels of single donors were 0.12 eV from measured ones on average, or 39% of their mean depth. It gave no value for 4 more, which may be the harder ones. The tests of the method as it's run here weren't blind: the calculation, and our rules for which values count, were refined after results on those cases had been seen, though nothing was fitted to them. With earlier builds and no larger supercell, a blind test missed our pass mark on 20 donors, whose depths were 0.15 eV from measured ones on average (75% of the mean depth). Formation energies were checked only for 8 interstitial 3d metals in Si, and were 0.43 eV (16%) from measured ones on average, and mostly too low.", "formation_energies": "They are VASP's, all lowered by 0.08 eV, which is our DFT code's difference from it on single points at a charge of +1, each with its own elements. That is because VASP's PAW files here are lighter."}, "values": {"host_band_gap_in_HSE06_eV": 3.1, "stable_charges": [1, 0], "further_charges_may_be_stable": true, "transition_levels": [{"charges": "+1/0", "rests_on": "a hydrogen-like model with r²SCAN's band mass", "above_valence_band_eV": 3.09, "below_conduction_band_eV": 0.01, "kind": "shallow donor"}], "formation_energy_with_fermi_level_at_valence_band_top_eV": {"+1": -0.83, "0": 2.26}, "formation_energy_with_fermi_level_in_mid_gap_eV": 0.72, "growth_for_these_energies": {"favours_the_defect": "most", "chemical_potentials_from_elements_at_0_K_eV": {"H": -0.71, "O": -2.3}, "in_equilibrium_with": ["H₂ gas at 1000 K and 1 bar", "solid W₉O₂₆ (structure by analogy)"]}}, "bader_charges": {"method": "Bader's partition of r²SCAN's density in our DFT code, on VASP's structures and spins, in units of e. They are usually much smaller than formal charges.", "by_the_cell's_charge": {"+1": {"guest": -0.48, "atom_that_it_replaces": -1.09, "nearest_neighbours": [{"element": "W", "count": 2, "mean_charge": 3.07, "in_the_perfect_crystal": 3.18}]}}}, "second_code": {"method": "Our DFT code repeated the stable states in r²SCAN as single points on VASP's structures and spins, with its own PAW files and its own energies of the elements. It then searched each for a lower electronic state, with the spin free and the atoms held. The structures, the band edges, any change in a larger supercell and any hydrogen-like estimate are taken from the first calculation, so those aren't checked.", "formation_energy_from_the_elements_in_mid_gap": {"VASP_eV": 2.4, "dft_eV": 2.32, "difference_as_percent": -3.5}, "search_by_charge": {"+1": "It found no state more than 0.05 eV lower."}}}, "HSE06": {"method": {"name": "HSE06 supercell at one k-point, with the atoms relaxed from where r²SCAN left them after a search in PBEsol, and corrected for its size, with r²SCAN's changes of energy in a larger supercell of 160 atoms", "program": "Our DFT code, after the semilocal runs in VASP 6.6.1, with our own scripts for the search, the relaxations and the size correction", "known_error": "As it's run here, 19 levels of single donors were 0.10 eV from measured ones on average, or 32% of their mean depth. It gave no value for 1 more, which may be the harder ones. The tests of the method as it's run here weren't blind: the calculation, and our rules for which values count, were refined after results on those cases had been seen, though nothing was fitted to them. With an earlier build of VASP, no larger supercell and the atoms held, a blind test missed our pass mark on 20 donors, whose depths were 0.13 eV from measured ones on average (59% of the mean depth)."}, "values": {"host_band_gap_eV": 3.17, "stable_charges": [1, 0], "further_charges_may_be_stable": true, "transition_levels": [{"charges": "+1/0", "above_valence_band_eV": 2.84, "below_conduction_band_eV": 0.33, "doubt": "One of its states may have a widely spread carrier, so it is less sure"}]}}, "DD-RSH-CAM": {"method": {"name": "DD-RSH-CAM supercell at one k-point, with the atoms relaxed from where r²SCAN left them after a search in PBEsol, and corrected for its size, with r²SCAN's changes of energy in a larger supercell of 160 atoms", "program": "Our DFT code, after the semilocal runs in VASP 6.6.1, with our own scripts for the search, the relaxations and the size correction", "known_error": "As it's run here, 20 levels of single donors were 0.15 eV from measured ones on average, or 50% of their mean depth, and mostly too deep. The tests of the method as it's run here weren't blind: the calculation, and our rules for which values count, were refined after results on those cases had been seen, though nothing was fitted to them. With an earlier build of VASP, no larger supercell and the atoms held, a blind test missed our pass mark on 17 donors, whose depths were 0.19 eV from measured ones on average (79% of the mean depth)."}, "values": {"host_band_gap_eV": 3.86, "stable_charges": [1, 0], "further_charges_may_be_stable": true, "transition_levels": [{"charges": "+1/0", "above_valence_band_eV": 3.26, "below_conduction_band_eV": 0.6, "doubt": "One of its states may have a widely spread carrier, so it is less sure"}]}}}, "agreement": "The functionals r²SCAN, HSE06 and DD-RSH-CAM agree that this defect can turn positive (a donor level), and that it is stable at a charge of +1 and 0. A level counts here however deep it is, and needn't dope the crystal. Further charges may be stable in each. The one level that can be compared is (+1/0): r²SCAN, HSE06 and DD-RSH-CAM put it 100%, 90% and 84% of the way up their gaps, and differ by 16% of the gap. In r²SCAN it is taken as shallow, with a hydrogen-like model's depth. These results aren't independent: the hybrids start from r²SCAN's structures and spins, or from each other's, and try no other charge, and r²SCAN takes HSE06's band edges.", "formation_energy_from_the_elements_in_mid_gap": {"about": "The guest comes from its element at 0 K, and any atom that it replaces returns to its own, so no compound limits their chemical potentials. The Fermi level is in the middle of HSE06's gap, and each method has its own lowest charge there. The elements have r²SCAN's structures and magnetic orders in each method, but for weak moments and moves worth under 0.05 eV, and any change that r²SCAN found in a larger supercell is added in each. Unless it's noted otherwise, the r²SCAN and rev-vdW-DF2 values are VASP's, shifted by our DFT code's difference from it on single points in r²SCAN. The HSE06 value comes from the same code and supercells as its levels, with no dispersion forces. The rev-vdW-DF2 value comes from single points in VASP on r²SCAN's structures and spins, at each charge within 0.5 eV of the lowest in r²SCAN. HSE06's and rev-vdW-DF2's formation energies haven't been checked against measurements.", "r²SCAN": {"program": "VASP, shifted towards our DFT code", "charge": 1, "energy_eV": 2.32}, "HSE06": {"program": "our DFT code", "charge": 1, "energy_eV": 2.13, "by_charge_with_fermi_level_at_valence_band_top_eV": {"+1": 0.55, "0": 3.39}}, "rev-vdW-DF2": {"program": "VASP, shifted towards our DFT code", "charge": 1, "energy_eV": 2.28}, "agreement": {"on_the_sign": "they agree", "spread_eV": 0.19, "spread_as_percent_of_the_mean_size": 8}}, "explaining_quantities": {"about": "These are for the first supercell, and the charges that came out stable, except those whose energy is only an estimate. Each functional relaxes from the last one's structure, and stops once it's predicted to gain under 8 meV more (16 in r²SCAN, after its first step), so distances may be a few hundredths of an Å off its own minimum, or still the last one's. One k-point can split bonds that should be equal, by as much as 6% for a soft centre in a narrow gap, and so a splitting of that size doesn't show a real distortion. A guest's move off its site may be false too. Orbitals are Kohn–Sham ones at the supercell's one k-point, which misses the band edges, and count from that functional's own valence-band top with no correction for the cell's charge, so they aren't transition levels. The nearest atoms needn't all be bonded.", "host_band_edges_on_r²SCAN's_structure_with_the_mean_potentials_aligned": {"r²SCAN": {"valence_band_top_eV": 0.0, "conduction_band_bottom_eV": 2.1}, "HSE06": {"valence_band_top_eV": -0.67, "conduction_band_bottom_eV": 2.43}}, "host_static_permittivity_in_r²SCAN_principal_values": [10.3, 37.6, 60.6], "r²SCAN": {"moments_and_shares": "within VASP's atomic spheres", "nearest_atoms_of_the_replaced_atom_Å": {"W": [1.83, 1.99]}, "by_charge": {"+1": {"nearest_atoms_Å": {"W": [1.9, 2.01]}, "guest_off_its_site_Å": 0.13, "largest_move_of_a_host_atom_Å": 0.16, "the_cell's_moment_μB": 0, "highest_filled_orbital": {"eV": -0.02, "percent_on_the_guest": 0}, "lowest_empty_orbital": {"eV": 2.31, "percent_on_the_guest": 0}}}}, "HSE06": {"moments_and_shares": "Hirshfeld's and Voronoi's, in our DFT code", "nearest_atoms_of_the_replaced_atom_Å": {"W": [1.82, 1.98]}, "by_charge": {"+1": {"nearest_atoms_Å": {"W": [1.91, 1.99]}, "guest_off_its_site_Å": 0.11, "largest_move_of_a_host_atom_Å": 0.15, "the_cell's_moment_μB": 0, "highest_filled_orbital": {"eV": 0.0, "percent_on_the_guest": 0}, "lowest_empty_orbital": {"eV": 3.35, "percent_on_the_guest": 2}}, "0": {"nearest_atoms_Å": {"W": [1.91, 1.98]}, "guest_off_its_site_Å": 0.14, "largest_move_of_a_host_atom_Å": 0.18, "the_cell's_moment_μB": 1, "moment_on_the_guest_μB": 0.0, "highest_filled_orbital": {"eV": 2.49, "percent_on_the_guest": 1}, "lowest_empty_orbital": {"eV": 3.26, "percent_on_the_guest": 1}}}}, "DD-RSH-CAM": {"moments_and_shares": "Hirshfeld's and Voronoi's, in our DFT code", "nearest_atoms_of_the_replaced_atom_Å": {"W": [1.81, 1.97]}, "by_charge": {"+1": {"nearest_atoms_Å": {"W": [1.91, 1.99]}, "guest_off_its_site_Å": 0.09, "largest_move_of_a_host_atom_Å": 0.15, "the_cell's_moment_μB": 0, "highest_filled_orbital": {"eV": -0.03, "percent_on_the_guest": 0}, "lowest_empty_orbital": {"eV": 4.07, "percent_on_the_guest": 2}}, "0": {"nearest_atoms_Å": {"W": [1.93, 1.97]}, "guest_off_its_site_Å": 0.14, "largest_move_of_a_host_atom_Å": 0.18, "the_cell's_moment_μB": 1, "moment_on_the_guest_μB": 0.0, "highest_filled_orbital": {"eV": 2.64, "percent_on_the_guest": 1}, "lowest_empty_orbital": {"eV": 3.96, "percent_on_the_guest": 1}}}}}, "structure": {"host": {"relaxed_in": "r²SCAN", "relaxed_by": "our DFT code", "cell": {"a": 5.285, "b": 5.195, "c": 7.74, "beta": 91.36}, "sites": [["W", "4e", 0.2458, 0.2352, 0.2141], ["O", "4e", 0.0393, 0.5369, 0.2825], ["O", "4e", 0.2482, 0.1853, 0.494], ["O", "4e", 0.469, 0.5314, 0.7175]], "starting_structure": "a calculated one from the Materials Project"}, "defect_in_r²SCAN": {"supercell_vectors_Å": [[0.0, -10.39, 0.0], [10.571, 0.0, 0.012], [5.093, -5.195, 7.743]], "the_16_nearest_atoms_from_the_guest_by_charge_Å": {"+1": [["W", -1.56, 1.08, 0.03], ["W", 1.16, -1.58, -0.45], ["O", -0.27, 2.5, -0.43], ["O", -1.37, 0.75, -2.06], ["O", -2.56, -0.42, 0.06], ["O", -0.38, -2.55, -0.41], ["O", 2.59, -0.31, 0.08], ["O", -1.41, 1.35, 1.75], ["O", 1.08, -1.75, 1.68], ["O", 1.18, -1.12, -2.14], ["O", 2.41, 2.29, -0.44], ["O", -0.45, -0.42, 3.5], ["O", -2.96, 2.21, -0.42], ["O", 2.31, -2.96, -0.45], ["W", 1.18, 3.62, -0.45], ["W", 1.09, -1.4, 3.41]]}}}, "notes": {"on all the methods": ["Charges from +1 to −1 were calculated, in a supercell of 64 atoms whose images lie 10.4 Å apart. There, at one mean-value k-point, away from Γ, VASP relaxed 35 defect structures with PBEsol, and then, with r²SCAN, the best at each charge that the defect held. A relaxation stops, often at its first step in the second functional, once it is predicted to gain under 4 meV more in the first or 8 meV in the second (16 after its first step), and that gain is counted. One that runs out of steps may have up to 50 meV left. The size correction (after Kumagai and Oba) uses a static permittivity of 10 to 61 by axis. Of the structures in PBEsol, 4 began from random distortions on the reported site, at a charge of +1. Where PBEsol left other forms near the best there, the lowest few were relaxed in r²SCAN too. That stage found no clearly lower state that is counted. Each of three sites of O had its own search through the charges. The numbers here are for the site O1, on which the defect costs least in r²SCAN, to within 0.05 eV, at a charge of +1.", "At a charge of −1 the extra electrons spread widely from each of the search's usual starting structures that settled in PBEsol, whose conduction band lies too low. So four distorted starting structures were relaxed again at a k-point where that band lies 0.32 eV higher. None gave a settled structure with those electrons localised in the gap. A DX centre isn't ruled out.", "The levels on the other sites are only for information, and are from r²SCAN's energies in the first supercell, counted from HSE06's valence-band top. On O3 it costs 0.13 eV more in mid-gap, and has (+1/0) not settled. On O2 it costs 0.22 eV more in mid-gap, and has (+1/0) at 2.91 eV. So a lower state on another site may have been missed.", "Only the nearest neighbours are listed, so longer bonds may be left out.", "An element's sites are numbered in the order in which the structure lists them.", "Every value leaves out spin–orbit coupling, which in r²SCAN narrows the host's gap by 0.05 eV (2%).", "The host was relaxed with its symmetry kept. On a coarser k-mesh that both codes took, VASP's gap with the supercell's PAW files differs from our DFT code's in HSE06 by −0.182 eV (−5.9%), and in DD-RSH-CAM by −0.275 eV (−7.0%). The conduction-band bottom is set by our DFT code's gap, so depths below it from VASP's cells would change by as much against VASP's own.", "DD-RSH-CAM's share of exact exchange comes from the electronic permittivity in r²SCAN, and wasn't made self-consistent. Fitted to the screening in the random-phase approximation on r²SCAN's bands, its inverse range is 1.33 Å⁻¹.", "The search can still miss a lower structure. In 91 settled defects of a random sample, twelve further random starting structures at each charge that they held lowered the least energy at some Fermi level by over 0.1 eV in 11, in r²SCAN's first supercell. The median of those falls was 0.4 eV (17% of the gap), and the largest 1.9 eV. Counting unstable charges too, 27 of 424 states fell by over 0.1 eV. This record's values include no such further random structures.", "To scale any error here, 0.1 eV is 3.2% of this crystal's gap in HSE06. The tests and other runs of ours that the methods' notes cite mostly used earlier builds of the programs."], "on r²SCAN": ["Aligned by the mean electrostatic potential, HSE06's valence-band top lies 0.67 eV below r²SCAN's, and its conduction-band bottom 0.33 eV above r²SCAN's, whose gap is 2.10 eV with the supercell's settings. Unless it is said below, a deep level stays put while those edges move, so its depth changes by that edge's shift.", "With r²SCAN, VASP also relaxed the states that are stable or nearly so in a larger supercell, of 160 atoms whose images lie 13.9 Å apart, and corrected them likewise. That changed their energies by +0.02 eV at +1. The results include those changes, while the structures are the first cell's. Any other charge takes the change of the nearest one that was repeated. Counting from the valence-band top, the first cell alone gave (+1/0) shallow, about 0.013 eV from the conduction-band bottom by a hydrogen-like model.", "The level (+1/0) is shallow: no deeper state of its electron was found by a search that began in PBEsol, and a hydrogen-like model with a calculated band mass of 0.77 free-electron masses binds it by roughly 0.013 eV.", "At a charge of +1, it has 2 W at 1.90 to 2.01 Å, where O had 2 W at 1.83 to 1.99 Å.", "H₂ and O₂ are taken as no richer than at 1000 K and 1 bar, and all else is at 0 K. With the Fermi level less than 0.83 eV above the valence-band top its energy is below zero, so it would form until it had pushed the Fermi level back.", "In such a compound of W, HSE06's gap may be too wide as well as too narrow, and the levels' depths err with it. The edges' error also passes into the formation energies of charged states, and of those with a shallow or localised carrier.", "The chemical potentials rest on energies at 0 K in r²SCAN, by our DFT code, of the elements, the host and any competing phases, each relaxed within its symmetry and searched for lower magnetic states in small cells. Those phases were picked from lists of known and predicted crystals by earlier calculations and learned potentials' estimates, so one may have been missed. Unmeasured cells that seem to be only the host with a little of the guest weren't counted.", "The potentials depend on a compound of which our lists have no measured structure. If it isn't really so stable, the defect would usually cost less."], "on HSE06": ["Our DFT code then relaxed the perfect cell and two of the defect's structures in HSE06, on the same lattice. The perfect cell's atoms moved by up to 0.07 Å, which gained 0.28 eV, and the defect's structures were given the same moves beforehand. The valence-band top and the gap of 3.17 eV are HSE06's by our DFT code for the crystal's own cell, whose atoms were relaxed likewise, but on a k-mesh and with its symmetry kept. That widened the gap by 0.06 eV.", "A carrier that is widely spread in r²SCAN isn't shown to be localised in the hybrid. Such an electron's level is less sure.", "At each structure's end our DFT code searched for a lower electronic state, with the net spin free. The atoms were held in that search, so it can miss a state that is lower only once they have moved. For the states that count it found none more than 0.03 eV lower.", "With r²SCAN, VASP also relaxed the states that are stable or nearly so in a larger supercell, of 160 atoms whose images lie 13.9 Å apart, and corrected them likewise. That changed their energies by +0.02 eV at +1. HSE06 wasn't run in that cell, and its energies at those charges are given the same changes. Any other charge takes the change of the nearest one that was repeated.", "As the Fermi level rises through the gap, the defect's charge goes from +1 to 0. (+1/0) lies 2.84 eV above the valence-band top and 0.33 eV below the conduction-band bottom. No negative state was found to be stable in the gap.", "Counting from the valence-band top, the study from r²SCAN's energies, in HSE06's gap of 3.10 eV on r²SCAN's structure, has (+1/0) shallow, about 0.013 eV from the conduction-band bottom by a hydrogen-like model.", "At a charge of +1, it has 2 W at 1.91 to 1.99 Å, where O had 2 W at 1.81 to 1.98 Å. At a charge of 0, with one unpaired electron and 82% of the atoms' spin on seven W, it has 2 W at 1.91 to 1.98 Å, where O had 2 W at 1.81 to 1.98 Å.", "The defect's own relaxation in HSE06 gained 0.03 eV at +1 and 0.09 eV at 0.", "The following capture's numbers are only for information, and aren't settled, since a carrier has a wide orbital, which so small a cell confines. At a charge of 0 the defect can capture a hole from the valence-band top, which frees 2.84 eV. The atoms then move, by 2.8 amu^½ Å in mass-weighted distance, and give 0.41 eV to phonons, so the emission peaks at 2.43 eV. Of that relaxation, 0.21 eV is the correction for the cell's size, mostly for the ions' polarisation beyond it. The motion and its forces are only those within the cell. By the forces that set off that motion, the phonons' mean energy is 49 meV, and so the Huang–Rhys factor is 8.4. That makes the band 0.33 eV wide at half its height in the cold, and 0.39 eV at 300 K. The two states' parabolas cross 3.6 eV up, which is the classical barrier to capture without light. Any error in HSE06's gap passes into these energies.", "In such a compound of W, HSE06's gap may be too wide as well as too narrow, and the levels' depths err with it."], "on DD-RSH-CAM": ["Our DFT code then relaxed the perfect cell and two of the defect's structures in DD-RSH-CAM, on the same lattice. The perfect cell's atoms moved by up to 0.17 Å, which gained 1.22 eV, and the defect's structures were given the same moves beforehand. The valence-band top and the gap of 3.86 eV are DD-RSH-CAM's by our DFT code for the crystal's own cell, whose atoms were relaxed likewise, but on a k-mesh and with its symmetry kept. That narrowed the gap by 0.04 eV. DD-RSH-CAM's share of exact exchange falls from 100% at short range to 19% at long range, which is the inverse of the crystal's electronic permittivity, and is half way between at 0.4 Å. Where a band edge is made of d levels whose shell isn't full, DD-RSH-CAM's gap can be far too wide: by 1 to 3 eV in the monoxides from MnO to NiO (Liu et al., 2020, J. Phys.: Condens. Matter 32, 015502). In our tests it is 0.7 eV too wide in TiO₂, whose shell is empty, and in LiCoO₂, whose cobalt has no moment, it is 6.5 eV where HSE06 gives 4.2.", "A carrier that is widely spread in r²SCAN isn't shown to be localised in the hybrid. Such an electron's level is less sure.", "At each structure's end our DFT code searched for a lower electronic state, with the net spin free. The atoms were held in that search, so it can miss a state that is lower only once they have moved. For the states that count it found none more than 0.03 eV lower.", "With r²SCAN, VASP also relaxed the states that are stable or nearly so in a larger supercell, of 160 atoms whose images lie 13.9 Å apart, and corrected them likewise. That changed their energies by +0.02 eV at +1. DD-RSH-CAM wasn't run in that cell, and its energies at those charges are given the same changes. Any other charge takes the change of the nearest one that was repeated.", "As the Fermi level rises through the gap, the defect's charge goes from +1 to 0. (+1/0) lies 3.26 eV above the valence-band top and 0.60 eV below the conduction-band bottom. No negative state was found to be stable in the gap.", "Counting from the valence-band top, the study from r²SCAN's energies, in HSE06's gap of 3.1 eV, has (+1/0) shallow, about 0.013 eV from the conduction-band bottom by a hydrogen-like model.", "At a charge of +1, it has 2 W at 1.91 to 1.99 Å, where O had 2 W at 1.80 to 1.97 Å. At a charge of 0, with one unpaired electron and 80% of the atoms' spin on seven W, it has 2 W at 1.93 to 1.97 Å, where O had 2 W at 1.80 to 1.97 Å.", "The defect's own relaxation in DD-RSH-CAM gained 0.06 eV at +1 and 0.14 eV at 0.", "The following capture's numbers are only for information, and aren't settled, since a carrier has a wide orbital, which so small a cell confines. At a charge of 0 the defect can capture a hole from the valence-band top, which frees 3.26 eV. The atoms then move, by 3.0 amu^½ Å in mass-weighted distance, and give 0.41 eV to phonons, so the emission peaks at 2.85 eV. Of that relaxation, 0.19 eV is the correction for the cell's size, mostly for the ions' polarisation beyond it. The motion and its forces are only those within the cell. By the forces that set off that motion, the phonons' mean energy is 51 meV, and so the Huang–Rhys factor is 8.0. That makes the band 0.34 eV wide at half its height in the cold, and 0.39 eV at 300 K. The two states' parabolas cross 5.0 eV up, which is the classical barrier to capture without light. Any error in DD-RSH-CAM's gap passes into these energies."]}, "run_times": ["HSE06 single point, with a search for lower states, in our DFT code, 2 runs (64 atoms): 112 to 358 s each on 8 vCPUs (AMD EPYC).", "HSE06 relaxation, with a search for lower states, in our DFT code, 3 runs (64 atoms): 196 to 1,391 s each on 8 vCPUs (AMD EPYC, Intel Xeon).", "HSE06 band edges of the host in our DFT code (16 atoms): 20 s on 16 vCPUs (AMD EPYC).", "HSE06 relaxation of the host's own cell in our DFT code (16 atoms): 77 s on 8 vCPUs (AMD EPYC).", "HSE06 band edges of the host in our DFT code (16 atoms): 58 s on 8 vCPUs (Intel Xeon).", "DD-RSH-CAM single point, with a search for lower states, in our DFT code, 2 runs (64 atoms): 289 to 504 s each on 8 vCPUs (AMD EPYC, Intel Xeon).", "DD-RSH-CAM relaxation, with a search for lower states, in our DFT code, 3 runs (64 atoms): 326 to 4,674 s each on 8 vCPUs (AMD EPYC, Intel Xeon).", "DD-RSH-CAM band edges of the host in our DFT code (16 atoms): 30 s on 16 vCPUs (AMD EPYC).", "DD-RSH-CAM relaxation of the host's own cell in our DFT code (16 atoms): 395 s on 8 vCPUs (Intel Xeon).", "DD-RSH-CAM band edges of the host in our DFT code (16 atoms): 154 s on 8 vCPUs (Intel Xeon).", "HSE06 single point of a reference in our DFT code, 2 runs (2 atoms): 5 to 10 s each on 8 vCPUs (AMD EPYC).", "r²SCAN single point, with a search for lower states, in our DFT code, 2 runs (64 atoms): 40 to 69 s each on 8 vCPUs (AMD EPYC, Intel Xeon).", "r²SCAN single point of a reference in our DFT code, 2 runs (2 atoms): 4 to 9 s each on 8 vCPUs (AMD EPYC)."]}